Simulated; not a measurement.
{"material": "amorphous SiO₂/largely crystalline HfO₂ with an oxide layer of 50% Ag and 50% V", "family": "dipole layers between amorphous silica and largely crystalline hafnia", "design": {"dopant": "Ag", "codopant": "V", "share": 50}, "added_cations_1e14_per_cm2": {"Ag": 3.63, "V": 3.63}, "method": "Learned potentials made this structure. NEP89 quenched the two films, and PET-MAD relaxed them, and then, with every mass set to 25 u, melted the middle of the stack at 5000 K, held it at 3200 K for 4.5 ps, cooled it to 1400 K in 9 ps and then to 100 K, and relaxed it. r²SCAN at 500 eV (PAW, Γ point, dipole correction) then relaxed it for up to 12 steps, towards 0.12 eV/Å. Atoms tagged 0 stayed where the potentials put them, and those tagged 2 moved as one body. The undoped stacks' and crystalline oxides' values were calculated beforehand in the DFT code, with the same PAW files. A threshold shift is the vacuum step of a blank, which is the same stack with a layer of HfO₂, less this stack's.", "check_against_measurements": "This method missed its check: for six elements, differences between mean shifts were 0.32 V off, where 0.25 was allowed and predicting no change gives 0.44. That supports a large change's direction, and not its size. The other quantities are unchecked. No measured shift was compared for Ag. No measured shift was compared for V.", "limits": "There is no silicon channel, gate metal or fixed charge, and the layer was put at the interface by hand. The potentials have no explicit long-range electrostatics. PET-MAD's energies favour large dipoles more than r²SCAN's do, so it probably exaggerates differences between layers. The slab's free faces can set its gap. The melt's height is fixed by an assumed volume for each oxide, which the added thickness mostly repeats.", "note": "This is one small glass. Its step scatters from glass to glass by 0.6 to 1.2 V, depending on the layer, so only the mean of many is a prediction. A state's shares are as the DFT code divides it among the atoms, and another division would give other shares.", "zero_of_the_shifts": "The blank only adds HfO₂ to HfO₂, which should shift nothing, yet its vacuum step lies 0.26 ± 0.05 V from that of the stack with no layer, for an unknown cause. So the zero of these shifts is unsure by about that much, and those from the blank were mostly more negative than the measured ones.", "threshold_shift_of_all_cells_V": {"mean": -0.588, "standard_error": 0.077, "cells": 123, "mean_from_the_stack_with_no_layer": -0.32}, "r2SCAN": {"vacuum_step_hafnia_less_silica_eV": -1.074, "slab_gap_eV": 1.139, "highest_filled_state_shares": {"O": 0.37, "Si": 0.02, "Hf": 0.0, "V": 0.01, "Ag": 0.61}, "lowest_empty_state_shares": {"O": 0.24, "Si": 0.0, "Hf": 0.02, "V": 0.73, "Ag": 0.0}, "threshold_shift_V": 0.527, "largest_force_left_eV_per_angstrom": 0.083, "dopants": {"Ag": {"effective_coordination_number": 2.74, "oxygen_bond_angstrom": 2.264, "share_of_its_oxygens_on_Si": 0.7, "share_of_its_oxygens_on_Hf": 0.3}, "V": {"effective_coordination_number": 3.91, "oxygen_bond_angstrom": 1.742, "share_of_its_oxygens_on_Si": 0.12, "share_of_its_oxygens_on_Hf": 0.71}}, "Si_O_Si_bridges": 45, "oxygens_on_one_Si": 7, "O_O_bonds": 0}, "structure_from_the_learned_potentials": {"cell_angstrom": [10.5, 10.5, 29.0], "elements": "O O Si Si O O O O O Si O O O Si Si Si O O Si O Si O O Si O Si O Si O O O O O O O Si Si O Si O Si Si Si O O O Si Si O Si O O O O Si O O Si O O O O O O Si O O O O O Si O Hf O O O O Hf Hf Hf O O O O O Hf O Hf O Hf O O O O Hf Hf O O Hf O O O Hf Hf Hf O O O O Hf O O Hf O O Hf Hf O O O O O O O O Hf O Hf O O O O Hf O O O Hf Hf O Hf O O Hf O V V Ag O O O O V O V O O O O Ag O O O Ag Ag", "tags": "01011100010100111110101100111011011000000010000101000001101110110101001122121222111121212111222212121112122211222112112212211112111212212221121211111111111111111111", "positions_angstrom": [[4.548, 9.423, 6.112], [9.904, 3.411, 9.217], [1.286, 8.733, 8.721], [0.257, 2.041, 9.697], [2.853, 0.745, 12.655], [3.864, 1.557, 10.616], [8.358, 1.677, 8.282], [8.595, 7.397, 7.575], [8.01, 4.345, 7.387], [4.588, 5.637, 10.093], [7.079, 8.586, 5.622], [9.805, 0.887, 10.317], [4.397, 6.359, 8.499], [4.321, 5.8, 7.002], [5.179, 8.079, 11.839], [4.318, 0.655, 11.899], [9.117, 8.926, 9.764], [4.85, 7.669, 13.399], [9.613, 4.937, 13.012], [0.946, 1.65, 8.264], [9.302, 7.493, 9.022], [2.76, 8.645, 8.033], [6.052, 1.582, 9.529], [2.243, 4.918, 12.41], [8.089, 6.135, 5.396], [7.242, 4.876, 6.042], [6.792, 7.834, 11.586], [4.603, 2.408, 9.477], [4.733, 9.619, 11.59], [6.336, 0.711, 5.14], [4.35, 7.142, 10.836], [0.612, 5.2, 12.274], [6.229, 2.314, 7.179], [2.139, 1.345, 15.823], [2.991, 5.121, 10.958], [0.662, 1.818, 6.653], [0.393, 9.435, 6.046], [3.767, 2.085, 8.114], [6.037, 2.273, 5.582], [2.039, 2.406, 6.077], [8.977, 3.139, 7.851], [6.831, 1.205, 8.18], [10.119, 9.841, 10.643], [0.237, 0.528, 5.747], [6.647, 10.227, 7.559], [4.456, 2.57, 5.441], [3.451, 2.866, 6.696], [7.46, 6.388, 11.183], [1.895, 8.942, 5.604], [1.781, 1.949, 12.432], [9.952, 2.892, 6.568], [6.951, 3.549, 5.07], [3.434, 4.455, 6.978], [9.718, 8.455, 5.453], [8.378, 7.651, 5.988], [4.686, 3.994, 9.588], [1.28, 2.346, 10.899], [3.227, 8.516, 6.459], [9.99, 9.533, 12.22], [5.425, 5.19, 14.431], [0.524, 1.379, 13.313], [3.613, 6.975, 6.132], [8.662, 10.418, 16.747], [6.202, 5.475, 10.708], [6.135, 9.835, 6.061], [8.56, 6.422, 9.941], [0.512, 7.299, 8.897], [8.424, 5.881, 12.386], [0.296, 9.447, 7.659], [5.799, 5.492, 6.436], [4.329, 6.387, 14.23], [1.156, 9.515, 10.129], [1.461, 0.163, 22.4], [5.296, 8.917, 21.921], [8.766, 8.938, 18.562], [0.093, 0.166, 23.873], [1.123, 7.308, 20.329], [9.298, 1.912, 23.5], [1.461, 7.163, 22.399], [9.298, 8.911, 23.503], [3.887, 5.214, 17.937], [6.325, 5.82, 17.957], [1.06, 1.672, 18.124], [0.634, 9.287, 17.921], [5.341, 7.166, 23.879], [7.641, 7.244, 18.592], [8.153, 0.162, 23.929], [5.043, 5.416, 19.685], [2.573, 1.913, 22.117], [0.163, 5.68, 16.342], [3.494, 1.737, 18.153], [4.18, 6.675, 15.866], [0.094, 7.165, 23.874], [8.153, 3.663, 23.927], [4.046, 8.911, 23.504], [6.71, 7.163, 22.405], [9.115, 3.414, 12.888], [0.046, 5.418, 21.916], [2.392, 0.067, 18.485], [7.821, 1.913, 22.117], [3.824, 0.015, 19.962], [9.212, 7.413, 16.725], [5.225, 4.825, 16.418], [1.461, 3.663, 22.4], [4.93, 8.799, 19.748], [8.152, 7.162, 23.93], [5.342, 0.164, 23.878], [7.822, 5.414, 22.116], [9.818, 5.316, 14.585], [4.891, 1.788, 19.707], [7.824, 8.912, 22.117], [5.342, 3.664, 23.879], [4.045, 5.412, 23.505], [0.752, 3.685, 20.232], [1.189, 3.856, 16.443], [4.046, 1.911, 23.506], [7.628, 0.235, 18.702], [6.434, 7.139, 20.252], [0.047, 8.917, 21.917], [5.295, 5.417, 21.922], [3.891, 7.069, 19.682], [0.093, 3.664, 23.872], [2.901, 3.664, 23.927], [7.062, 3.719, 16.756], [9.179, 0.267, 20.046], [0.086, 5.591, 19.802], [6.946, 4.027, 19.848], [6.71, 0.162, 22.406], [6.386, 0.118, 20.311], [4.326, 3.626, 20.09], [9.064, 4.97, 18.262], [2.901, 0.162, 23.928], [2.868, 6.944, 17.52], [0.046, 1.918, 21.915], [2.574, 8.913, 22.113], [1.21, 0.079, 20.209], [9.297, 5.412, 23.502], [6.71, 3.663, 22.405], [5.295, 1.918, 21.921], [10.496, 1.848, 19.757], [1.169, 5.925, 18.206], [2.9, 7.162, 23.927], [10.284, 8.878, 19.885], [2.573, 5.413, 22.115], [9.751, 9.124, 16.752], [2.357, 2.601, 16.785], [1.188, 5.088, 9.533], [10.427, 9.477, 15.129], [9.134, 7.022, 19.96], [6.334, 1.776, 18.352], [2.377, 3.363, 12.956], [7.776, 3.71, 18.354], [1.542, 6.952, 15.993], [10.019, 0.003, 13.713], [3.398, 8.876, 17.977], [5.484, 1.365, 12.732], [6.356, 8.916, 18.319], [3.92, 3.325, 16.11], [8.153, 3.059, 14.935], [8.808, 2.343, 18.631], [8.57, 0.595, 13.975], [2.955, 5.831, 13.545], [4.752, 2.421, 14.384], [7.252, 2.49, 12.388]]}, "structure_after_r2SCAN": {"cell_angstrom": [10.5, 10.5, 29.0], "elements": "O O Si Si O O O O O Si O O O Si Si Si O O Si O Si O O Si O Si O Si O O O O O O O Si Si O Si O Si Si Si O O O Si Si O Si O O O O Si O O Si O O O O O O Si O O O O O Si O Hf O O O O Hf Hf Hf O O O O O Hf O Hf O Hf O O O O Hf Hf O O Hf O O O Hf Hf Hf O O O O Hf O O Hf O O Hf Hf O O O O O O O O Hf O Hf O O O O Hf O O O Hf Hf O Hf O O Hf O V V Ag O O O O V O V O O O O Ag O O O Ag Ag", "tags": "01011100010100111110101100111011011000000010000101000001101110110101001122121222111121212111222212121112122211222112112212211112111212212221121211111111111111111111", "positions_angstrom": [[4.548, 9.423, 6.112], [9.902, 3.429, 9.204], [1.286, 8.733, 8.721], [0.272, 2.08, 9.683], [2.904, 0.911, 12.663], [3.894, 1.796, 10.675], [8.358, 1.677, 8.282], [8.595, 7.397, 7.575], [8.01, 4.345, 7.387], [4.587, 5.709, 10.08], [7.079, 8.586, 5.622], [9.835, 0.924, 10.312], [4.397, 6.359, 8.499], [4.321, 5.8, 7.002], [5.172, 8.268, 11.677], [4.358, 0.806, 11.881], [9.134, 8.943, 9.765], [4.843, 7.959, 13.254], [9.625, 5.136, 12.89], [0.946, 1.65, 8.264], [9.305, 7.512, 9.016], [2.76, 8.645, 8.033], [6.039, 1.595, 9.517], [2.254, 5.098, 12.314], [8.089, 6.135, 5.396], [7.242, 4.876, 6.042], [6.781, 7.998, 11.426], [4.634, 2.494, 9.444], [4.726, 9.804, 11.403], [6.336, 0.711, 5.14], [4.346, 7.261, 10.754], [0.631, 5.403, 12.148], [6.229, 2.314, 7.179], [2.095, 1.727, 15.575], [3.03, 5.213, 10.869], [0.662, 1.818, 6.653], [0.393, 9.435, 6.046], [3.767, 2.085, 8.114], [6.037, 2.273, 5.582], [2.039, 2.406, 6.077], [8.977, 3.139, 7.851], [6.831, 1.205, 8.18], [10.134, 9.874, 10.629], [0.237, 0.528, 5.747], [6.647, 10.227, 7.559], [4.456, 2.57, 5.441], [3.451, 2.866, 6.696], [7.433, 6.518, 11.146], [1.895, 8.942, 5.604], [1.846, 2.116, 12.373], [9.952, 2.892, 6.568], [6.951, 3.549, 5.07], [3.434, 4.455, 6.978], [9.718, 8.455, 5.453], [8.378, 7.651, 5.988], [4.771, 4.069, 9.528], [1.33, 2.436, 10.832], [3.227, 8.516, 6.459], [9.98, 9.636, 12.214], [5.439, 5.497, 14.255], [0.542, 1.585, 13.206], [3.613, 6.975, 6.132], [8.606, 10.764, 16.563], [6.171, 5.569, 10.772], [6.135, 9.835, 6.061], [8.525, 6.442, 9.902], [0.512, 7.299, 8.897], [8.423, 6.122, 12.365], [0.296, 9.447, 7.659], [5.799, 5.492, 6.436], [4.32, 6.669, 14.057], [1.166, 9.52, 10.126], [1.374, 0.537, 22.2], [5.209, 9.292, 21.72], [8.72, 9.294, 18.381], [0.006, 0.541, 23.672], [1.06, 7.685, 20.132], [9.212, 2.287, 23.3], [1.374, 7.537, 22.198], [9.212, 9.286, 23.302], [3.87, 5.555, 17.732], [6.315, 6.155, 17.764], [1.074, 2.04, 17.931], [0.594, 9.644, 17.746], [5.254, 7.54, 23.678], [7.597, 7.602, 18.402], [8.066, 0.537, 23.728], [5.012, 5.776, 19.479], [2.486, 2.287, 21.916], [0.138, 6.017, 16.192], [3.513, 2.03, 17.918], [4.15, 6.986, 15.673], [0.007, 7.54, 23.673], [8.066, 4.038, 23.727], [3.959, 9.286, 23.303], [6.623, 7.538, 22.204], [9.141, 3.624, 12.682], [-0.041, 5.793, 21.715], [2.367, 0.409, 18.302], [7.734, 2.288, 21.916], [3.763, 0.366, 19.787], [9.173, 7.758, 16.549], [5.22, 5.143, 16.226], [1.374, 4.037, 22.199], [4.881, 9.161, 19.532], [8.066, 7.536, 23.729], [5.255, 0.539, 23.677], [7.735, 5.788, 21.915], [9.831, 5.489, 14.465], [4.852, 2.139, 19.498], [7.737, 9.287, 21.916], [5.255, 4.039, 23.679], [3.958, 5.787, 23.305], [0.709, 4.054, 20.039], [1.238, 4.227, 16.277], [3.959, 2.286, 23.305], [7.584, 0.601, 18.499], [6.375, 7.518, 20.052], [-0.04, 9.292, 21.716], [5.208, 5.792, 21.721], [3.848, 7.421, 19.461], [0.006, 4.039, 23.671], [2.814, 4.038, 23.727], [7.075, 4.081, 16.547], [9.126, 0.652, 19.82], [0.037, 5.954, 19.599], [6.945, 4.422, 19.657], [6.624, 0.536, 22.205], [6.316, 0.471, 20.095], [4.313, 3.978, 19.869], [9.071, 5.336, 18.049], [2.814, 0.537, 23.727], [2.851, 7.285, 17.319], [-0.041, 2.292, 21.714], [2.488, 9.288, 21.912], [1.15, 0.448, 20.016], [9.21, 5.787, 23.301], [6.623, 4.038, 22.204], [5.208, 2.293, 21.721], [10.472, 2.219, 19.546], [1.161, 6.297, 18.036], [2.813, 7.537, 23.726], [10.236, 9.243, 19.695], [2.486, 5.788, 21.914], [9.698, 9.463, 16.605], [2.356, 2.937, 16.58], [1.155, 5.098, 9.505], [10.456, 9.799, 15.035], [9.08, 7.376, 19.764], [6.347, 2.203, 18.195], [2.384, 3.557, 12.884], [7.757, 4.08, 18.16], [1.509, 7.274, 15.797], [10.02, 0.242, 13.602], [3.372, 9.232, 17.778], [5.567, 1.424, 12.728], [6.316, 9.282, 18.11], [3.959, 3.62, 15.924], [8.188, 3.217, 14.795], [8.828, 2.738, 18.408], [8.579, 0.87, 13.872], [2.956, 6.076, 13.392], [4.912, 2.565, 14.356], [7.273, 2.65, 12.273]]}, "run_times": ["melt and quench of 2 cells with the learned potential PET-MAD, 64 runs (164 atoms): 2,254 to 5,257 s each on 4 vCPUs (AMD EPYC, Intel Xeon).", "r²SCAN relaxation, 126 runs (164 atoms): 85 to 1,202 s each on 16 vCPUs (AMD EPYC, Intel Xeon).", "HSE06 single point, 4 runs (164 atoms): 884 to 1,703 s each on 16 vCPUs (Intel Xeon)."]}